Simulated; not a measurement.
{"formula": "TaMnRh2", "space_group": "I4/mmm", "property": "orbital make-up of the electronic states", "method": {"name": "r²SCAN, with Löwdin's projections of the states", "program": "our DFT code", "known_error": "In our tests on 61 crystals, our DFT code and VASP agreed within 0.05 eV on a centre and 1 point on a share nine times in ten, but another choice of orbitals often changes a share by 10 to 60% of itself, and typically moves a centre by 0.1 eV, or by 0.3 for an early metal's d and 0.7 for a metal's p."}, "notes": ["Our DFT code projects the states on free atoms' orbitals, made orthogonal by Löwdin's method, and our own script averages over energy, so counts and shares are approximate.", "A shell's centre is the mean energy of the middle 80% of its filled states, over all its element's atoms, and its marks are the means around their 10% and 90% points. Its count includes its share of the bonds, so a formally empty shell has one too.", "Energies are from the Fermi level, and states are counted down to −12 eV, or −17 for Ta 5d. A shell may have gaps between its marks, so its centre is a mean and needn't be a level. Weight in a distant band can pull a mark far out, and the centre too.", "Densities of states are of both spins, and are converged to about 5%, except beside narrow peaks and in dips. Those at the Fermi level are averaged over about 0.1 eV, so beside a steep edge they take in its tail.", "The rest of the states lies in shells that aren't named, such as most elements' outer s, or in no orbital, as between the atoms. Most metals' empty p shells aren't projected on, so their neighbours' counts and shares take in part of that weight.", "These states are calculated without spin–orbit coupling, which would split Ta 5d.", "The remaining notes are on the crystal's structure and ground state.", "r²SCAN can give a metal moments that are too large, or that the real one lacks, and can choose the wrong order."], "values": {"filled_shells": {"Ta 5d": {"electrons_per_atom": 3.8, "centre_eV": -3.34, "lower_mark_eV": -5.4, "upper_mark_eV": -0.7}, "Mn 3d": {"electrons_per_atom": 5.4, "centre_eV": -3.31, "lower_mark_eV": -5.1, "upper_mark_eV": -1.4}, "Rh 4d": {"electrons_per_atom": 8.3, "centre_eV": -3.33, "lower_mark_eV": -5.2, "upper_mark_eV": -1.4}}, "states_at_the_fermi_level_per_eV_per_atom": 0.21, "mean_states_per_eV_per_atom_in_ranges_from_the_fermi_level": {"−1.5 to 0 eV": 0.65, "−0.3 to 0 eV": 0.25, "0 to 0.3 eV": 0.46, "0 to 1.5 eV": 0.86}, "shares_at_the_fermi_level_percent": {"Rh 4d": 32, "Ta 5d": 32, "Mn 3d": 16, "the rest": 20}, "states_at_the_fermi_level_per_eV_per_atom_of_its_element": {"Ta 5d": 0.28, "Mn 3d": 0.13, "Rh 4d": 0.14}}, "structure": {"cell": {"a": 4.136, "c": 6.96}, "sites": [["Ta", "2a", 0, 0, 0], ["Mn", "2b", 0, 0, 0.5], ["Rh", "4d", 0, 0.5, 0.25]], "relaxed_in": "r²SCAN", "starting_structure": "a calculated one from the Alexandria database"}, "ground_state": {"method": "r²SCAN", "program": "our DFT code", "energy_above_hull_meV_per_atom": 0, "magnetic_order": "antiferromagnetic"}, "notes_on_the_results": {"notes": ["Within 1.5 eV of the Fermi level the density of states, per eV and atom and averaged over about 0.1 eV, is highest (1.10) at +1.35 eV. Within 1.5 eV of the Fermi level it is lowest (0.17) at −0.10 eV."]}, "run_times": {"this_property": ["Our DFT code, r²SCAN single point with density of states (16 atoms, 7×7×7 k-mesh, 12×12×12 k-mesh for the density of states, spin-polarised): 66 s on 16 vCPUs (AMD EPYC)."]}}